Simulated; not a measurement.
{"formula": "V6MoRu5", "space_group": "Cmmm", "property": "plasma frequency and Fermi velocity", "method": {"name": "r²SCAN", "program": "The DFT code and BoltzTraP2 26.3.1", "known_error": "In our tests on 28 metals, its plasma frequencies missed the measured ones by 13% in the median and were mostly too high, most of all in the magnets Fe and FeSn, at 1.7 and 2.6 times the measured."}, "notes": ["BoltzTraP2 interpolated the bands from 10912 irreducible k-points. The sums over the Fermi surface are at 300 K, without spin–orbit coupling. The plasma frequency is Drude's, unscreened. All electrons are taken to have one mean free path λ, which isn't calculated. Correlations that make electrons heavier are left out.", "These are the figures of the magnetic order that is given, and can change much with that order.", "The remaining notes are on the crystal's structure and ground state.", "r²SCAN can give a metal moments that are too large, or that the real one lacks, and can choose the wrong order."], "structure": {"cell": {"a": 4.241, "b": 12.755, "c": 6.004}, "sites": [["V", "4k", 0, 0, 0.2483], ["V", "8n", 0, 0.3354, 0.2488], ["Mo", "2b", 0.5, 0, 0], ["Ru", "2c", 0.5, 0, 0.5], ["Ru", "4i", 0, 0.1696, 0], ["Ru", "4j", 0, 0.1682, 0.5]], "relaxed_in": "r²SCAN", "starting_structure": "a calculated one from the Alexandria database"}, "values": {"plasma_frequency_eV": 4.93, "rms_fermi_velocity_1e5_m_per_s": 3.75, "resistivity_times_mean_free_path_1e-16_ohm_m2": 8.37, "lowest_plasma_frequency_eV": 4.72, "highest_plasma_frequency_eV": 5.06, "resistivity_times_mean_free_path_along_best_axis_1e-16_ohm_m2": 7.95, "resistivity_times_mean_free_path_along_worst_axis_1e-16_ohm_m2": 9.2, "spin_polarisation_of_current_percent": 21}, "ground_state": {"method": "r²SCAN", "program": "dft", "energy_above_hull_meV_per_atom": 7, "magnetic_order": "ferromagnetic"}, "notes_on_the_results": {"notes": ["The plasma frequency is 5.06 eV along c, 5.00 along a and 4.72 along b, with a root mean square of 4.93.", "The resistivity times λ is 7.95 × 10⁻¹⁶ Ω m² along c, 8.06 along a and 9.20 along b, with a harmonic mean of 8.37.", "The mean plasma frequency is 3.84 eV for the majority spin and 3.10 eV for the minority spin, which add in squares. In these sums the two spins have 0.73 and 0.16 states per eV and atom, with root-mean-square velocities of 3.22 and 5.55 × 10⁵ m/s. With one relaxation time, the current's spin polarisation is 21%, in favour of the majority spin."]}, "run_times": {"this_property": ["r²SCAN single point with band energies, 48 runs (12 atoms, 576 k-points, spin-polarised): from 23 s (bands at 88 k-points) to 59 s (bands at 320 k-points) on 16 vCPUs (AMD EPYC), summing to 33 min.", "BoltzTraP2, band interpolation and Boltzmann transport, 4 runs (12 atoms): from 8 s (23 bands, 88 irreducible k-points) to 24 s (23 bands, 1,463 irreducible k-points) on 4 vCPUs (AMD EPYC), summing to 55 s.", "BoltzTraP2, band interpolation and Boltzmann transport, 2 runs (12 atoms, 24 bands): 51 s (4,048 irreducible k-points) and 7.0 min (10,912 irreducible k-points) on 32 vCPUs (AMD EPYC).", "Together these used 13 vCPU-hours."]}}